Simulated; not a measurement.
{"material": "amorphous SiO₂/largely crystalline HfO₂ with an oxide layer of 50% Nb and 50% Zr", "family": "dipole layers between amorphous silica and largely crystalline hafnia", "design": {"dopant": "Nb", "codopant": "Zr", "share": 50}, "added_cations_1e14_per_cm2": {"Nb": 3.63, "Zr": 3.63}, "method": "Learned potentials made this structure. NEP89 quenched the two films, and PET-MAD relaxed them, and then, with every mass set to 25 u, melted the middle of the stack at 5000 K, held it at 3200 K for 4.5 ps, cooled it to 1400 K in 9 ps and then to 100 K, and relaxed it. r²SCAN at 500 eV (PAW, Γ point, dipole correction) then relaxed it for up to 12 steps, towards 0.12 eV/Å. Atoms tagged 0 stayed where the potentials put them, and those tagged 2 moved as one body. The undoped stacks' and crystalline oxides' values were calculated beforehand in the DFT code, with the same PAW files. A threshold shift is the vacuum step of a blank, which is the same stack with a layer of HfO₂, less this stack's.", "check_against_measurements": "This method missed its check: for six elements, differences between mean shifts were 0.32 V off, where 0.25 was allowed and predicting no change gives 0.44. That supports a large change's direction, and not its size. The other quantities are unchecked. No measured shift was compared for Nb. No measured shift was compared for Zr.", "limits": "There is no silicon channel, gate metal or fixed charge, and the layer was put at the interface by hand. The potentials have no explicit long-range electrostatics. PET-MAD's energies favour large dipoles more than r²SCAN's do, so it probably exaggerates differences between layers. The slab's free faces can set its gap. The melt's height is fixed by an assumed volume for each oxide, which the added thickness mostly repeats.", "note": "This is one small glass. Its step scatters from glass to glass by 0.6 to 1.2 V, depending on the layer, so only the mean of many is a prediction. A state's shares are as the DFT code divides it among the atoms, and another division would give other shares.", "zero_of_the_shifts": "The blank only adds HfO₂ to HfO₂, which should shift nothing, yet its vacuum step lies 0.26 ± 0.05 V from that of the stack with no layer, for an unknown cause. So the zero of these shifts is unsure by about that much, and those from the blank were mostly more negative than the measured ones. This layer's mean shift is negative from the blank and positive from the stack with no layer, so the calculation doesn't show which way it moves a threshold.", "threshold_shift_of_all_cells_V": {"mean": -0.132, "standard_error": 0.067, "cells": 126, "mean_from_the_stack_with_no_layer": 0.133}, "r2SCAN": {"vacuum_step_hafnia_less_silica_eV": -0.85, "slab_gap_eV": 3.398, "highest_filled_state_shares": {"O": 0.95, "Si": 0.0, "Hf": 0.05, "Nb": 0.0, "Zr": 0.0}, "lowest_empty_state_shares": {"O": 0.32, "Si": 0.0, "Hf": 0.06, "Nb": 0.55, "Zr": 0.07}, "threshold_shift_V": -0.721, "largest_force_left_eV_per_angstrom": 0.088, "dopants": {"Nb": {"effective_coordination_number": 4.54, "oxygen_bond_angstrom": 1.903, "share_of_its_oxygens_on_Si": 0.1, "share_of_its_oxygens_on_Hf": 0.45}, "Zr": {"effective_coordination_number": 5.29, "oxygen_bond_angstrom": 2.079, "share_of_its_oxygens_on_Si": 0.26, "share_of_its_oxygens_on_Hf": 0.26}}, "Si_O_Si_bridges": 44, "oxygens_on_one_Si": 8, "O_O_bonds": 0}, "structure_from_the_learned_potentials": {"cell_angstrom": [10.5, 10.5, 29.0], "elements": "O Si Si O O Si Si O O Si O O O O O O Si Si O O O O O Si O O O O O Si O O Si Si Si O O O O O Si O Si O O Si O Si O O O O O O Si Si Si O Si O Si O O O O O Si Si Si O O O O O O O Hf O O Hf Hf O Hf O Hf O O Hf O O O Hf O O Hf O Hf O O Hf O O O O Hf O O O Hf Hf O O O Hf O Hf O Hf O O O Hf O Hf O Hf O O O Hf O O Hf O O Hf O Hf O O O Hf O O O Nb O O Nb Zr O O O O O O Zr O O O Nb O Zr O O O Zr O O Nb", "tags": "01110110100100100000110011110000010110001101001101000110001101001101100012212112121121211212222111121122221221122221211121122112121112212211212211111111111111111111111111", "positions_angstrom": [[3.617, 1.126, 7.139], [0.836, 2.834, 10.043], [8.616, 0.159, 12.824], [7.684, 0.701, 9.591], [2.63, 7.328, 5.313], [7.332, 5.976, 11.343], [4.223, 0.418, 12.145], [6.095, 4.151, 5.55], [7.955, 7.414, 11.788], [1.507, 3.139, 5.936], [9.418, 0.23, 5.767], [2.049, 8.276, 9.807], [2.141, 4.634, 5.697], [0.182, 6.115, 5.759], [6.269, 2.845, 9.916], [10.441, 2.784, 5.603], [6.279, 2.517, 5.74], [1.749, 6.162, 6.089], [7.219, 9.412, 6.618], [8.988, 1.961, 7.69], [3.013, 10.261, 11.292], [0.281, 4.346, 9.564], [2.459, 2.173, 5.039], [8.832, 9.543, 6.719], [6.984, 5.231, 12.739], [4.375, 8.116, 10.947], [10.27, 6.97, 10.701], [2.036, 8.194, 12.507], [9.32, 8.074, 6.323], [2.61, 7.685, 8.408], [4.846, 8.746, 6.08], [6.202, 2.205, 7.339], [6.778, 5.261, 6.54], [9.511, 7.854, 11.878], [9.443, 6.507, 6.695], [10.277, 1.602, 9.811], [7.869, 1.394, 11.969], [1.699, 2.822, 7.53], [9.465, 6.393, 8.326], [7.808, 2.2, 5.288], [1.259, 7.614, 13.834], [6.065, 6.271, 10.376], [3.26, 8.761, 5.856], [10.195, 7.287, 13.279], [5.09, 1.649, 5.023], [9.194, 1.832, 6.065], [2.367, 2.212, 9.673], [2.84, 8.661, 11.181], [9.324, 9.931, 8.218], [8.444, 5.148, 10.487], [3.969, 6.852, 8.722], [2.619, 8.9, 7.334], [6.53, 4.688, 8.04], [7.461, 9.853, 13.602], [6.816, 1.486, 10.698], [3.077, 2.262, 8.166], [6.088, 8.315, 6.986], [6.265, 6.781, 6.495], [9.805, 5.68, 9.758], [1.005, 3.1, 11.641], [3.602, 1.123, 5.509], [5.446, 0.758, 11.142], [8.343, 5.433, 6.196], [1.749, 6.509, 7.696], [9.47, 9.511, 11.925], [9.526, 0.848, 13.994], [5.746, 3.326, 8.417], [9.117, 0.904, 8.895], [5.154, 7.41, 9.698], [5.972, 8.356, 8.618], [3.092, 10.142, 5.006], [4.138, 3.494, 8.267], [9.124, 0.889, 18.049], [0.246, 7.921, 21.971], [0.295, 9.672, 23.925], [6.75, 6.087, 20.259], [1.661, 9.67, 22.45], [9.324, 7.803, 18.009], [8.603, 9.622, 16.267], [6.91, 2.664, 22.469], [0.101, 7.912, 19.854], [5.498, 0.918, 21.98], [2.347, 2.644, 18.293], [1.371, 2.658, 20.193], [9.501, 4.415, 23.561], [9.34, 2.663, 20.089], [8.353, 9.668, 23.991], [7.922, 6.297, 18.581], [6.087, 5.544, 17.811], [8.021, 4.414, 22.182], [8.895, 4.535, 18.114], [6.909, 6.165, 22.469], [3.096, 9.668, 23.985], [8.355, 6.168, 23.991], [1.66, 2.67, 22.448], [9.412, 9.616, 19.904], [2.605, 6.008, 18.767], [9.379, 6.205, 20.014], [6.335, 2.709, 20.419], [6.913, 9.666, 22.464], [1.42, 9.678, 20.34], [5.726, 8.598, 15.903], [5.539, 2.664, 23.941], [5.494, 4.413, 21.982], [1.659, 6.17, 22.45], [2.776, 7.921, 22.166], [4.165, 9.695, 20.192], [8.024, 7.916, 22.177], [9.5, 7.917, 23.56], [10.345, 4.312, 19.921], [4.228, 6.354, 19.884], [5.495, 7.909, 21.982], [8.354, 2.664, 23.994], [9.502, 0.917, 23.56], [5.54, 6.162, 23.941], [10.38, 0.993, 19.777], [0.244, 4.419, 21.969], [2.707, 9.781, 18.804], [7.007, 1.484, 15.633], [6.75, 9.668, 20.323], [0.297, 2.67, 23.926], [9.564, 7.804, 15.945], [6.688, 7.954, 18.294], [4.243, 4.418, 23.563], [5.539, 9.666, 23.932], [8.014, 9.728, 18.375], [1.623, 7.912, 18.505], [2.778, 0.918, 22.164], [5.711, 2.94, 18.125], [4.243, 7.917, 23.563], [1.358, 6.114, 20.36], [4.688, 10.007, 13.368], [5.524, 0.94, 19.754], [2.774, 4.422, 22.167], [0.296, 6.168, 23.927], [5.332, 8.09, 19.908], [0.249, 0.924, 21.969], [4.244, 0.917, 23.561], [3.462, 6.101, 16.9], [6.393, 0.317, 18.109], [8.026, 0.916, 22.174], [5.438, 4.426, 19.675], [3.097, 2.669, 23.977], [3.097, 6.171, 23.982], [4.161, 8.301, 18.072], [9.883, 4.296, 16.512], [0.03, 2.547, 16.439], [2.168, 6.401, 14.367], [5.23, 2.421, 16.418], [5.955, 10.218, 14.863], [4.499, 0.816, 15.917], [5.455, 3.751, 15.059], [3.416, 3.279, 16.611], [3.516, 4.084, 19.23], [1.342, 0.784, 18.274], [7.883, 6.626, 15.831], [3.389, 5.008, 15.088], [3.601, 1.759, 12.811], [0.053, 5.967, 16.09], [1.858, 3.582, 14.54], [2.446, 3.221, 12.873], [8.468, 3.941, 15.346], [6.912, 5.182, 14.687], [3.618, 4.59, 12.948], [1.099, 4.445, 18.214], [0.766, 8.522, 15.1], [8.984, 1.169, 15.907], [5.171, 6.239, 15.111], [3.737, 1.216, 18.802], [5.216, 7.123, 16.885]]}, "structure_after_r2SCAN": {"cell_angstrom": [10.5, 10.5, 29.0], "elements": "O Si Si O O Si Si O O Si O O O O O O Si Si O O O O O Si O O O O O Si O O Si Si Si O O O O O Si O Si O O Si O Si O O O O O O Si Si Si O Si O Si O O O O O Si Si Si O O O O O O O Hf O O Hf Hf O Hf O Hf O O Hf O O O Hf O O Hf O Hf O O Hf O O O O Hf O O O Hf Hf O O O Hf O Hf O Hf O O O Hf O Hf O Hf O O O Hf O O Hf O O Hf O Hf O O O Hf O O O Nb O O Nb Zr O O O O O O Zr O O O Nb O Zr O O O Zr O O Nb", "tags": "01110110100100100000110011110000010110001101001101000110001101001101100012212112121121211212222111121122221221122221211121122112121112212211212211111111111111111111111111", "positions_angstrom": [[3.617, 1.126, 7.139], [0.813, 2.821, 9.997], [8.627, 0.108, 12.65], [7.667, 0.692, 9.497], [2.63, 7.328, 5.313], [7.342, 5.926, 11.273], [4.264, 0.368, 11.97], [6.095, 4.151, 5.55], [7.972, 7.36, 11.707], [1.507, 3.139, 5.936], [9.418, 0.23, 5.767], [2.012, 8.256, 9.788], [2.141, 4.634, 5.697], [0.182, 6.115, 5.759], [6.243, 2.841, 9.913], [10.441, 2.784, 5.603], [6.279, 2.517, 5.74], [1.749, 6.162, 6.089], [7.219, 9.412, 6.618], [8.988, 1.961, 7.69], [2.969, 10.273, 11.198], [0.269, 4.308, 9.465], [2.459, 2.173, 5.039], [8.832, 9.543, 6.719], [7.04, 5.123, 12.64], [4.352, 8.124, 10.921], [10.31, 6.876, 10.702], [1.998, 8.225, 12.451], [9.32, 8.074, 6.323], [2.61, 7.685, 8.408], [4.846, 8.746, 6.08], [6.202, 2.205, 7.339], [6.778, 5.261, 6.54], [9.515, 7.827, 11.794], [9.443, 6.507, 6.695], [10.283, 1.566, 9.799], [7.831, 1.363, 11.872], [1.699, 2.822, 7.53], [9.465, 6.393, 8.326], [7.808, 2.2, 5.288], [1.277, 7.575, 13.763], [6.049, 6.256, 10.356], [3.26, 8.761, 5.856], [10.15, 7.343, 13.256], [5.09, 1.649, 5.023], [9.194, 1.832, 6.065], [2.37, 2.209, 9.673], [2.816, 8.668, 11.138], [9.324, 9.931, 8.218], [8.438, 5.097, 10.404], [3.969, 6.852, 8.722], [2.619, 8.9, 7.334], [6.53, 4.688, 8.04], [7.494, 9.739, 13.375], [6.789, 1.44, 10.603], [3.077, 2.262, 8.166], [6.088, 8.315, 6.986], [6.265, 6.781, 6.495], [9.814, 5.634, 9.72], [0.965, 3.136, 11.576], [3.602, 1.123, 5.509], [5.453, 0.597, 10.899], [8.343, 5.433, 6.196], [1.749, 6.509, 7.696], [9.496, 9.479, 11.739], [9.544, 0.812, 13.797], [5.746, 3.326, 8.417], [9.123, 0.896, 8.876], [5.151, 7.412, 9.693], [5.972, 8.356, 8.618], [3.092, 10.142, 5.006], [4.138, 3.494, 8.267], [9.028, 0.958, 17.728], [0.169, 7.949, 21.634], [0.218, 9.7, 23.589], [6.696, 6.098, 19.932], [1.584, 9.698, 22.114], [9.289, 7.824, 17.694], [8.546, 9.649, 15.968], [6.833, 2.691, 22.133], [0.05, 7.938, 19.516], [5.422, 0.946, 21.644], [2.245, 2.637, 17.919], [1.304, 2.68, 19.836], [9.424, 4.442, 23.225], [9.286, 2.677, 19.793], [8.277, 9.696, 23.654], [7.888, 6.302, 18.254], [6.055, 5.5, 17.506], [7.944, 4.441, 21.846], [8.88, 4.533, 17.855], [6.833, 6.192, 22.132], [3.02, 9.696, 23.649], [8.278, 6.196, 23.654], [1.584, 2.697, 22.112], [9.35, 9.644, 19.55], [2.55, 6.003, 18.45], [9.326, 6.24, 19.703], [6.287, 2.729, 20.113], [6.836, 9.693, 22.128], [1.358, 9.694, 20.002], [5.8, 8.456, 15.569], [5.463, 2.692, 23.605], [5.417, 4.441, 21.646], [1.583, 6.198, 22.114], [2.699, 7.949, 21.83], [4.096, 9.734, 19.843], [7.947, 7.943, 21.841], [9.423, 7.944, 23.224], [10.277, 4.333, 19.612], [4.191, 6.393, 19.512], [5.418, 7.937, 21.646], [8.277, 2.691, 23.658], [9.425, 0.945, 23.223], [5.464, 6.19, 23.605], [10.323, 1.011, 19.465], [0.167, 4.447, 21.633], [2.645, 9.784, 18.449], [6.96, 1.434, 15.346], [6.681, 9.728, 19.963], [0.22, 2.698, 23.59], [9.509, 7.839, 15.642], [6.652, 7.955, 17.987], [4.166, 4.446, 23.227], [5.462, 9.694, 23.596], [7.95, 9.759, 18.033], [1.587, 7.913, 18.183], [2.701, 0.946, 21.828], [5.649, 2.909, 17.887], [4.166, 7.945, 23.227], [1.3, 6.134, 20.03], [4.711, 9.919, 13.164], [5.447, 0.993, 19.398], [2.697, 4.45, 21.83], [0.219, 6.196, 23.591], [5.28, 8.138, 19.577], [0.172, 0.951, 21.632], [4.167, 0.944, 23.225], [3.431, 6.091, 16.595], [6.297, 0.345, 17.728], [7.95, 0.944, 21.838], [5.366, 4.443, 19.362], [3.02, 2.697, 23.641], [3.02, 6.199, 23.646], [4.136, 8.343, 17.709], [9.931, 4.317, 16.297], [0.174, 2.59, 16.241], [2.15, 6.301, 14.158], [5.206, 2.255, 16.209], [5.995, 10.138, 14.642], [4.451, 0.689, 15.623], [5.465, 3.612, 14.863], [3.418, 3.234, 16.33], [3.44, 4.096, 18.89], [1.261, 0.766, 17.948], [7.914, 6.453, 15.712], [3.445, 4.924, 14.843], [3.84, 1.798, 12.588], [0.022, 5.958, 15.749], [2.009, 3.442, 14.245], [2.591, 3.194, 12.573], [8.503, 3.654, 15.206], [6.938, 5.0, 14.581], [3.684, 4.624, 12.679], [1.034, 4.497, 17.873], [0.836, 8.485, 15.039], [8.981, 1.325, 15.651], [5.215, 6.112, 14.864], [3.678, 1.232, 18.388], [5.184, 7.082, 16.612]]}, "run_times": ["melt and quench of 2 cells with the learned potential PET-MAD, 64 runs (170 atoms): 2,002 to 7,638 s each on 4 vCPUs (AMD EPYC, Intel Xeon).", "r²SCAN relaxation, 128 runs (170 atoms): 120 to 1,322 s each on 16 vCPUs (AMD EPYC, Intel Xeon).", "HSE06 single point, 4 runs (170 atoms): 693 to 792 s each on 16 vCPUs (AMD EPYC)."]}